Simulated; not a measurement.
{"formula": "C22H20CuN4O6", "space_group": "P-1", "property": "magnetic ordering temperature, exchange couplings and magnons", "method": {"name": "r²SCAN+rVV10 fit to collinear orders' energies, with a classical Monte Carlo", "program": "The DFT code and UppASD 6.0.2", "known_error": "Our tests had too few crystals with such spins to give its error."}, "notes": ["These values belong to the calculated collinear order, which may well not be the real one, and another order would have others.", "The couplings are from the energies of collinear orders, with the relaxed crystal held. 12 runs were made, in cells of up to 106 atoms. The k-meshes have 12 points.", "The Curie–Weiss temperature is much rougher than an ordering temperature, and can have the wrong sign where couplings compete.", "With the same couplings, quantum spins S would have mean-field and Curie–Weiss temperatures (S + 1)/S times as large as these classical ones.", "The remaining notes are on the crystal's structure and ground state.", "r²SCAN binds monovalent Cu in oxides too weakly against divalent Cu and the metal, by about 0.1 eV for each Cu atom in our test against measurement. So it makes Cu₂O unstable against CuO and Cu, though the real one is stable.", "Without a U, the gap in r²SCAN+rVV10 of a compound with moments on an open d shell can be several times too narrow.", "r²SCAN+rVV10 can choose the wrong magnetic order, or give one to a crystal that really has none."], "caution": "Some of these results are doubtful; see the notes after them.", "values": {"curie_temperature_K": null}, "structure": {"cell": {"a": 5.247, "b": 9.942, "c": 10.73, "alpha": 66.53, "beta": 75.11, "gamma": 87.49}, "sites": [["N", "2i", 0.1979, 0.8034, 0.5763], ["N", "2i", 0.2176, 0.8346, 0.9821], ["H", "2i", 0.0209, 0.8129, 0.8472], ["H", "2i", 0.2034, 0.5802, 0.854], ["H", "2i", 0.2413, 0.5445, 0.3441], ["H", "2i", 0.2474, 0.0983, 0.3129], ["H", "2i", 0.3005, 0.4594, 0.5147], ["H", "2i", 0.3402, 0.3821, 0.8762], ["H", "2i", 0.4466, 0.8416, 0.1111], ["H", "2i", 0.502, 0.0271, 0.3979], ["H", "2i", 0.4922, 0.4186, 0.3749], ["H", "2i", 0.4732, 0.9862, 0.2555], ["Cu", "1a", 0, 0, 0], ["C", "2i", -0.0017, 0.7968, 0.4149], ["C", "2i", 0.0668, 0.165, 0.7203], ["C", "2i", 0.1016, 0.3213, 0.4613], ["C", "2i", 0.1576, 0.7625, 0.9101], ["C", "2i", 0.1872, 0.8704, 0.4453], ["C", "2i", 0.2645, 0.6319, 0.9142], ["C", "2i", 0.2943, 0.4442, 0.4206], ["C", "2i", 0.3635, 0.0032, 0.3484], ["C", "2i", 0.3989, 0.7812, 0.0546], ["C", "2i", 0.4451, 0.5711, 0.9942], ["C", "2i", 0.483, 0.3477, 0.938], ["O", "2i", 0.0114, 0.6801, 0.6368], ["O", "2i", 0.0573, 0.9551, 0.1808], ["O", "2i", 0.2238, 0.2426, 0.7363]], "relaxed_in": "r²SCAN+rVV10", "starting_structure": "a measured one from the Crystallography Open Database"}, "ground_state": {"method": "r²SCAN+rVV10", "program": "dft", "energy_above_hull_meV_per_atom": 260, "magnetic_order": "ferromagnetic", "kind_of_order_is_decided_in_this_method": false}, "notes_on_the_results": {"notes": ["The fit is too poor for any of the figures below to be given as a value. Such a misfit comes from couplings of more than two spins, from orbitals that are filled differently in different orders, or from longer couplings than could be fitted.", "They are fitted to E = −Σ J e·e over pairs of unit vectors, so a positive J favours parallel spins. There are 3 couplings, out to 10.7 Å, which take in those of longer bonds. Of the couplings, 2 are too small to tell from none, and taken as none. The fit misses the energies by 0.08 meV per spin, where those energies span 0.23 meV per spin. The spins are Cu 1.0 μB, by the orders' net moments.", "The chief couplings in meV, each with the first atom's number of such neighbours: Cu–Cu −0.04 (2 at 10.66 Å).", "All of one atom's couplings add up to: Cu −0.09 meV.", "Cooled in UppASD, the model ends in a spiral or canted state, 0.09 meV per spin below this order. In that state the Cu–Cu pairs at 10.66 Å that are parallel in this order have a mean cosine of −1.00. The gain is under twice what the fit misses its own energies by, so it doesn't show which state is really lower.", "In a classical Monte Carlo (UppASD) it is disordered even at a twenty-fifth of the 0.34 K of mean field, so no ordering temperature or magnons are given. Its couplings of over a twentieth of the strongest join the spins only into chains. The Curie–Weiss temperature is −0.34 K.", "The remaining notes are on the crystal's structure and ground state.", "Its volume ends 5% smaller and its cell's a ends 9% shorter than in the measured structure from which it began. The calculation leaves out thermal and zero-point expansion.", "The magnetic order is undecided, since the lowest states are too close to rank with confidence."]}, "run_times": {"this_property": ["r²SCAN+rVV10 single point, 12 runs (106 atoms, 12 k-points, spin-polarised): 20 to 53 s each on 16 vCPUs (AMD EPYC), summing to 5.6 min.", "UppASD, classical Heisenberg Monte Carlo temperature scan with the model's ground state (1 spin and 1 coupling per cell, supercells of some thousands of spins): 22 s on 16 vCPUs (AMD EPYC).", "Together these used 95 vCPU-minutes."]}}